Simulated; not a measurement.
{"formula": "Ti2Co6B", "space_group": "Fm-3m", "property": "surface energy and work function", "of": {"face": "(1 0 0)", "terminations": ["Co4B, with Co at 1.74 Å beneath it as cut", "Co, with 2 Ti at 0.09 Å beneath it as cut"]}, "method": {"name": "r²SCAN on a slab", "program": "dft", "known_error": "In our r²SCAN tests on four faces of Fe and Ni, work functions were 0.25 to 1.0 eV too low, and Fe's mean surface energy matched measurement; other magnets' are untested."}, "notes": ["The slab was started in the crystal's magnetic order, and no other was tried at the face.", "The surface stress is rough: in our test on one face of a metal, it went from 0.8 to 1.9 N/m with the mesh and the thickness.", "The moments are sizes, for each element's outermost atoms, however deep those lie. Each is within a sphere whose radius is about 0.4 of its atom's shortest bond, so a change in that bond at the face changes the value by that alone.", "The cut breaks 30.1 Co–Co (2.46 to 2.70 Å), 30.1 Ti–Co (2.58 Å) and 3.8 Co–B (1.91 Å) bonds per nm², for the two new faces together.", "The slab's two sides differ, so its energy and stress are their means, and any pair of numbers is in the order of the terminations.", "The slab is bare and stoichiometric. A learned potential (PET-OMat) chose its cut and starting positions, from which r²SCAN relaxed it, with its middle held. A reconstruction may have been missed, and no other thickness was tried.", "The remaining notes are on the crystal's structure and ground state.", "r²SCAN puts the magnetic metals Cr, Fe and Co too low in energy beside many of their compounds, so one that has been made can seem unstable, most of all where that element is among its competing phases.", "r²SCAN can give a metal moments that are too large, or that the real one lacks, and can choose the wrong order."], "values": {"mean_surface_energy_J_per_m2": 2.86, "work_function_eV": [4.96, 4.8], "mean_tensile_surface_stress_averaged_over_directions_N_per_m": 2.5, "outer_atoms_move_out_from_slab_middle_A": [{"Co": 0.01, "B": 0.2}, {"Co": -0.01}], "moment_within_spheres_of_topmost_atoms_μB": [{"Co": 1.5, "Ti": 0.54}, {"Co": 1.1, "Ti": 0.53}], "their_moment_within_spheres_in_the_crystal_μB": [{"Co": 0.77, "Ti": 0.46}, {"Co": 0.77, "Ti": 0.46}]}, "structure": {"cell": {"a": 7.291}, "sites": [["Ti", "8c", 0.25, 0.25, 0.25], ["Co", "24e", 0.2618, 0, 0], ["B", "4a", 0, 0, 0]], "relaxed_in": "r²SCAN", "starting_structure": "a calculated one from the Open Quantum Materials Database", "slab": {"atoms": 27, "thickness_A": 10.9, "surface_cell": {"a": 5.16, "b": 5.16, "gamma": 90.0}}}, "ground_state": {"method": "r²SCAN", "program": "dft", "energy_above_hull_meV_per_atom": 50, "magnetic_order": "ferrimagnetic"}, "notes_on_the_results": {"notes": ["Another cut of this face gives 2.88 J/m², as the mean of its two sides."]}, "run_times": {"this_property": ["The learned potential PET-OMat, first guess at the structure, which DFT may not use (9 atoms): 8 s on 4 vCPUs (Intel Xeon).", "The learned potential PET-OMat, screening and relaxations of candidate slabs, 3 runs (at most 96 atoms): from 33 s (1 face) to 79 s (7 faces) on 16 vCPUs, summing to 2.6 min.", "r²SCAN relaxation in a fixed cell, 4 runs (spin-polarised, cell with vacuum): from 41 s (27 atoms, 49 k-points, 5 steps) to 9.5 min (54 atoms, 28 k-points, 6 steps) on 16 vCPUs (Intel Xeon), summing to 13 min.", "r²SCAN single point, 5 runs (spin-polarised): from 45 s (27 atoms, 121 k-points, cell with vacuum) to 7.9 min (54 atoms, 66 k-points, cell with vacuum) on 16 vCPUs (Intel Xeon), summing to 16 min.", "r²SCAN single point, 3 runs (9 atoms, spin-polarised): from 3.7 min (1,936 k-points) to 7.6 min (2,288 k-points) on 4 vCPUs (Intel Xeon), summing to 16 min.", "Together these used 9.4 vCPU-hours.", "These runs were for 4 cuts of its faces together."]}}